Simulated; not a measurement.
{"formula": "Y4IrGa12", "space_group": "Im-3m", "property": "relaxed structure and formation energy", "method": {"name": "r²SCAN", "program": "dft", "known_error": "On alloys and other crystals with few anions or none in our tests, it missed measured formation enthalpies by 0.05 eV per atom and volumes by 1.5% on average. Its competing phases and elements may have used any of our builds. Put on one zero, their energies agreed within 0.13 meV per atom in nine of ten, but about one magnetic run in fifty ended in another state."}, "notes": ["A learned potential took the relaxation's first steps, and DFT finished it. No distortion of lower symmetry was looked for, except any that an order of spins or orbitals brings, so the crystal may be unstable against one.", "The values with spin–orbit coupling rest on a further run, with no atom moved. All the others leave it out.", "The hull is built from a list of measured and predicted phases of these elements, in the same method. Most of those were relaxed by a learned potential and then loosely by DFT, which in a few left the potential's cell as it was.", "In our tests the cohesive energies of 22 transition metals missed by 0.4 eV per atom on average, and a compound carries its elements' errors in proportion.", "The states at the Fermi level are averaged over about 0.1 eV.", "A label such as Ga1 counts that element's sites, in the structure's order.", "The formation energy is relative to hcp Y (ferromagnetic in r²SCAN, unlike the real metal; the moments lower that metal by about 40 meV per Y atom), fcc Ir and α-Ga.", "Our list of phases has no other structure of this formula, so none was compared."], "structure": {"cell": {"a": 8.56}, "sites": [["Y", "8c", 0.25, 0.25, 0.25], ["Ir", "2a", 0, 0, 0], ["Ga", "12d", 0.25, 0, 0.5], ["Ga", "12e", 0.2937, 0, 0]], "relaxed_in": "r²SCAN", "before_relaxation": {"source": "a calculated one from the Alexandria database", "space_group": "Im-3m", "cell": {"a": 8.626}, "sites": [["Y", "8c", 0.25, 0.25, 0.25], ["Ir", "2a", 0, 0, 0], ["Ga", "12d", 0.25, 0, 0.5], ["Ga", "12e", 0.293, 0, 0]]}}, "values": {"formation_energy_eV_per_atom": -0.652, "energy_above_hull_meV_per_atom": 18, "cohesive_energy_eV_per_atom": 4.05, "band_gap_eV": 0.0, "states_at_fermi_level_per_eV_per_atom": 0.27, "unenhanced_sommerfeld_coefficient_mJ_per_K2_per_mol_of_atoms": 0.64, "density_g_per_cm3": 7.33, "volume_Å3_per_atom": 18.45, "magnetic_order": "none", "formation_energy_with_spin_orbit_eV_per_atom": -0.651, "band_gap_with_spin_orbit_eV": 0.0, "states_at_fermi_level_with_spin_orbit_per_eV_per_atom": 0.27, "dimensions_of_bonding": 3, "is_polar": false, "nearest_neighbours_Å": {"Ir–Ga": 2.51, "Ga–Ga": 2.77, "Y–Ga": 3.03}, "neighbours": {"Y": "12 Ga (6 at 3.03 and 6 at 3.05 Å) [cuboctahedron]", "Ir": "6 Ga at 2.51 Å [octahedron]", "Ga1": "8 Ga (4 at 2.77 and 4 at 3.03 Å) and 4 Y at 3.03 Å [cuboctahedron]", "Ga2": "1 Ir at 2.51 Å, 4 Ga at 2.77 Å and 4 Y at 3.05 Å"}, "shortest_distances_of_other_pairs_Å": {"Y–Ir": 3.71}, "lowest_mixture_of_other_formulas": [{"formula": "Y2Ga5", "space_group": "C2/m", "share_of_atoms": 0.549, "formation_energy_eV_per_atom": -0.669, "structure_is_by_analogy": true}, {"formula": "Y4Ir3Ga16", "space_group": "P4/mmm", "share_of_atoms": 0.451, "formation_energy_eV_per_atom": -0.671, "structure_is_by_analogy": true}], "energy_above_that_mixture_meV_per_atom": 18}, "notes_on_the_results": {"notes": ["The relaxed crystal is itself among the listed phases, one from Alexandria.", "No moments survive from a start with parallel spins."]}, "run_times": {"relaxation_and_ground_state": ["The learned potential PET-MAD, first guess at the structure, which DFT may not use (17 atoms): 12 s on 4 vCPUs (AMD EPYC).", "r²SCAN single point, 4 runs (17 atoms): from 7 s (5×5×5 k-mesh, light settings) to 11 s (7×7×7 k-mesh) on 4 vCPUs (Intel Xeon), summing to 38 s.", "r²SCAN relaxation (17 atoms, 5×5×5 k-mesh, 4 steps): 8 s on 16 vCPUs (Intel Xeon).", "r²SCAN single point with band energies (17 atoms, 6×6×6 k-mesh, bands at 47 k-points): 15 s on 16 vCPUs (Intel Xeon).", "r²SCAN single point with density of states (17 atoms, 4×4×4 k-mesh, 8×8×8 k-mesh for the density of states): 18 s on 4 vCPUs (Intel Xeon).", "r²SCAN+SOC single point with density of states (17 atoms, 4×4×4 k-mesh, 8×8×8 k-mesh for the density of states): 24 s on 16 vCPUs (Intel Xeon).", "Together these used 17 vCPU-minutes."]}}